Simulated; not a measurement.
{"fragment": "H2", "formula": "H2", "covered_by": "F*, 9 in the cell, or 7.2 a nm²", "face": "tetragonal WSi₂(112)", "about": "Part of a network of reactions for the thermal atomic layer deposition of WSi2 on itself. The slab was cut from the crystal at rev-vdW-DF2's lattice (a = 3.226, c = 7.858 Å), and is 8.4 Å thick, with its lowest 57% of atoms held and Si outermost. In rev-vdW-DF2 it had the lowest surface energy of 19 endings of 9 low-index faces that aren't polar, each in its smallest cell, at chemical potentials midway between those of the film's equilibria with its two neighbouring solids. In rev-vdW-DF2's tests of this slab with Cl, CO and an adatom, a finer k-mesh than the energies' moved an energy of adsorption by up to 0.005 eV (0.3%), a wider cell (where the site was the same) by 0.04 eV (2.4%), and more held layers by 0.09 eV (5.5%), where the percentages are of those energies' mean size. Its outer atoms shift off their symmetric places, in patterns that lie within 0.02 eV a cell of one another. The film is taken to be this form of the crystal, though it may grow in another, or be amorphous.", "method": "Plane-wave PAW DFT in our DFT code. rev-vdW-DF2 made the structures and vibrations, from starts that learned potentials proposed, and r²SCAN+rVV10, optB88-vdW and RPBE are single points on those structures. optB88-vdW is close kin to rev-vdW-DF2, so their agreement shows little. RPBE has no dispersion, so it binds large fragments too weakly, to the slab and to each other. A star marks what is adsorbed. Energies are electronic, with no zero-point energy unless they say so. PET-MAD ran with D3 dispersion. The slab is W24Si60, with its lowest 48 atoms held, in a cell of 1.24 nm² by 25 Å, with a dipole correction. Its k-mesh is 2×2 shifted for structures and 3×3 for energies, which are extrapolated from a Gaussian smearing of 0.2 eV. Each energy had a search for lower electronic states. rev-vdW-DF2's also tested for a magnet, and the other methods have spin only where it found one. In a bond or a structure the slab's atoms are marked (s) and the layer's (l), and z is from the slab's highest atom under the layer alone. Atoms count as bonded within 1.22 times the sum of their covalent radii plus 0.1 Å, and hollows of different stacking aren't told apart. Wavenumbers are with the slab held still, so by the reduced mass the stretch of a bond to one of its atoms is too low, by up to about half where that atom is much the lighter. The layer is held still too, so the stretch of a heavy atom's bond to one of its light atoms can be several times too low. The layer's copies are spectators, and whatever the equation names is added to them. Every structure has that same count, which stay whole on the slab but are arranged anew, and its energy is taken against the layer alone, as its own search arranged it, which needn't be the lowest way. What is added can squeeze the spectators into the rest of a small cell, which can cost more than on a wide face at this coverage. Only a metal atom that is added, bare or in a complex, may bond to spectators, and not if one of its ligands is their like. Any other bond to one counts as another species, and so as another step. Whether such a layer would form, or last at a process's temperature, isn't tested here.", "the_layer_alone_in_rev-vdW-DF2": {"copies_by_their_bonds": {"F to 1 Si": 7, "F to 1 Si and 1 W": 2}, "it_rebuilds_the_face": "It moves atoms of the slab by up to about 1.4 Å."}, "known_errors": ["Against 9 binding energies of H, O and small molecules on Ru, Rh and Ir, derived from measurements, the mean absolute error was 0.33 eV (29% of the mean size) in rev-vdW-DF2, 0.49 (43%) in r²SCAN+rVV10, 0.33 (29%) in optB88-vdW and 0.29 (25%) in RPBE. In rev-vdW-DF2, all of them were too strong. RPBE's error is mostly that of NH₃ and two alkanes, which it binds too weakly or not at all. In rev-vdW-DF2, 7 differences between them of over 0.2 eV (0.61 on average) were 25% off, and 100% had the right sign. So rev-vdW-DF2 missed our pass mark (0.2 eV and 25%, with differences under 50% off and 85% right in sign). Trends between faces are barely tested. No measured case had a halogen, a precursor or a large ligand, or was on Mo or a compound.", "That check is of clean faces. Among spectators only two values were checked, water's binding among O on Ru and CO's barrier to burning among O on Rh (with 0.44 of a layer, against the measured 0.5), and the mean absolute error was 0.18 eV (20% of the mean size) in rev-vdW-DF2, 0.33 (37%) in r²SCAN+rVV10, 0.18 (21%) in optB88-vdW and 0.27 (30%) in RPBE. These are too few for a pass.", "A lower arrangement may exist. A fragment that is no step's reactant has seldom had such a start.", "Of 161 random states and tops on covered faces, a search twice as long from another seed found one lower by over 0.1 eV for 29 (18%), by 1.12 eV at most, and only a higher one for 25. It found one for 1 of the 2 that had none.", "In 14 random cases with no spin in the narrower cells, VASP's r²SCAN+rVV10 gave the saddles' heights over their two ends within 0.008 eV of this program's on average (1.0% of their mean size), and 0.04 eV at worst."], "search": "The learned potential PET-MAD relaxed 112 starts, and then 64 changes to the lowest. The starts brought the free molecule down onto the layer or into a hole in it, or took its poses from the clean face, so a lower form may lie behind a barrier. Some were set aside, as it left the surface (5 starts); one of the slab's atoms left its site (1 start). Another learned potential relaxed the lowest again. DFT relaxed 5 of the proposed structures.", "reaction": "H2(g) → H2*", "its_energy_eV": {"covered": {"rev-vdW-DF2": -0.1, "r²SCAN+rVV10": -0.09, "optB88-vdW": -0.12, "RPBE": 0.02, "range": "0.14 eV, of values near zero (0.03 eV without RPBE)", "signs": "too near zero to tell"}, "clean": {"rev-vdW-DF2": -0.06, "r²SCAN+rVV10": -0.06, "optB88-vdW": -0.08, "RPBE": 0.02}}, "rise_from_the_clean_face_eV": {"rev-vdW-DF2": -0.03, "r²SCAN+rVV10": -0.03, "optB88-vdW": -0.04, "RPBE": 0.0, "range": "0.04 eV, of values near zero (0.01 eV without RPBE)", "signs": "too near zero to tell"}, "in_rev-vdW-DF2": {"bonded": "it lies clear of the slab", "bonded_on_the_clean_face": "no bond to the slab", "bonds_to_the_slab_Å": "none, and the nearest contact is 3.33 Å", "own_bonds_Å": {"H1–H2": 0.75}, "bader_charge_e": 0.01, "bader_charges_e": {"H1": 0.0, "H2": 0.0}, "work_function_eV": {"the_layer_alone": 6.2, "with_it": 6.17}, "wavenumbers_cm-1": "81 123 139 164 226 4266", "to_the_nearest_spectators_Å": ["H1–F(l) 2.94", "H1–F(l) 3.02", "H2–F(l) 3.06"], "structure_Å": "H1 0.00 0.00 1.56; H2 -0.07 0.74 1.65; F(l) 0.75 -2.18 -0.27; F(l) -1.34 -2.67 1.09; F(l) -2.39 1.11 -0.31"}, "notes_on_the_results": {"doubts": ["H2*, with the layer, moves an atom of the slab by about 1.39 Å, so it doesn't simply lie on the face as that was cut."]}, "run_times": ["a search for a fragment's layers with the learned potential PET-MAD (113 atoms): 4,293 s on 16 vCPUs (AMD EPYC).", "anneals by molecular dynamics, and relaxations with a learned potential, and not DFT (93 atoms): 105 s on one shared H100.", "relaxations with a learned potential, and not DFT, 2 runs (93 to 95 atoms): 2 s each on one shared H100.", "rev-vdW-DF2 relaxation of a slab in our DFT code, 9 runs (93 to 95 atoms): 72 to 190 s each on 16 vCPUs (AMD EPYC).", "rev-vdW-DF2 single point on a slab in our DFT code, with a search for lower electronic states, 3 runs (93 to 95 atoms): 24 to 277 s each on 16 vCPUs (AMD EPYC, Intel Xeon).", "a search for a fragment's poses with the learned potential PET-MAD (86 atoms): 230 s on 16 vCPUs (AMD EPYC).", "a search for a fragment's poses among spectators with the learned potential PET-MAD (95 atoms): 546 s on 16 vCPUs (Intel Xeon).", "r²SCAN+rVV10 single point on a slab in our DFT code, with a search for lower electronic states, 2 runs (93 to 95 atoms): 137 to 184 s each on 16 vCPUs (AMD EPYC, Intel Xeon).", "optB88-vdW single point on a slab in our DFT code, with a search for lower electronic states, 2 runs (93 to 95 atoms): 63 s each on 16 vCPUs (AMD EPYC, Intel Xeon).", "RPBE single point on a slab in our DFT code, with a search for lower electronic states, 2 runs (93 to 95 atoms): 25 to 46 s each on 16 vCPUs (AMD EPYC).", "rev-vdW-DF2 force constants of an adsorbate by finite differences in our DFT code (95 atoms): 226 s on 16 vCPUs (Intel Xeon)."]}